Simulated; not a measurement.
{"formula": "Rb2KPu2O7", "space_group": "I4/mmm", "property": "magnetic ground state among collinear orders", "method": {"name": "r²SCAN", "program": "dft", "known_error": "On compounds of Ce, Yb and the actinides in our tests, it told rightly whether a magnet has a net moment or is an antiferromagnet in 29 of 41, and gave moments to 30 of 43 that have no magnetic order."}, "notes": ["The moments are spins alone, and a site's is that within a sphere whose radius is about 0.4 of its atom's shortest bond.", "A label such as O2 counts that element's sites, in the structure's order.", "The values with spin–orbit coupling rest on a further run, with no atom moved and the spins started along c. All the others leave it out. A small change in an actinide's spin doesn't show that the coupling matters little.", "A partly filled 5f shell has several states in r²SCAN, and a calculation can end in one that is up to 0.1 eV per atom above the lowest, with another gap and another ranking of the magnetic orders.", "The moments on plutonium are the spins alone, without the orbital moment, which opposes the spin and is usually as large or larger. The real moments on plutonium, and their order, may be quite different, or they may vanish.", "r²SCAN can give a metal moments that are too large, or that the real one lacks, and can choose the wrong order."], "caution": "Some of these results are doubtful; see the notes after them.", "structure": {"cell": {"a": 4.295, "c": 22.346}, "sites": [["Rb", "4e", 0, 0, 0.1891], ["K", "2a", 0, 0, 0], ["Pu", "4e", 0, 0, 0.4062], ["O", "2b", 0, 0, 0.5], ["O", "4e", 0, 0, 0.3197], ["O", "8g", 0, 0.5, 0.092]], "relaxed_in": "r²SCAN", "starting_structure": "a calculated one from the Alexandria database"}, "values": {"magnetic_order": "antiferromagnetic", "kind_of_order_is_decided_in_this_method": true, "net_moment_μB_per_formula_unit": 0.0, "site_moments_μB": {"Pu": [2.38, -2.38], "O2": [0.17, -0.17], "O3": [0.09, -0.09]}, "with_spin_orbit": {"sizes_of_spin_moments_μB": {"Pu": 2.21, "O": {"from": 0.0, "to": 0.14}}}, "without_it_on_the_same_k_points": {"sizes_of_spin_moments_μB": {"Pu": 2.38, "O": {"from": 0.0, "to": 0.17}}}, "list_of_orders_from_another_structure_or_filling": [{"order": "spins opposed in all of the Pu–Pu pairs at 4.19 Å, half at 4.29 Å and half at 7.62 Å", "energy_meV_per_magnetic_atom": -53}, {"order": "spins opposed in none of the Pu–Pu pairs at 4.19 Å, half at 4.29 Å and half at 7.62 Å", "energy_meV_per_magnetic_atom": -21}, {"order": "spins opposed in all of the Pu–Pu pairs at 4.19 Å, none at 4.29 Å and none at 7.62 Å", "energy_meV_per_magnetic_atom": -11.3}, {"order": "the ground state's order (spins opposed in all of the Pu–Pu pairs at 4.19 Å, none at 4.29 Å and all at 7.62 Å)", "energy_meV_per_magnetic_atom": -11.2}, {"order": "spins opposed in all of the Pu–Pu pairs at 4.19 Å, all at 4.29 Å and half at 7.62 Å", "energy_meV_per_magnetic_atom": -3.4}, {"order": "parallel spins", "energy_meV_per_magnetic_atom": 0}]}, "ground_state": {"method": "r²SCAN", "program": "dft", "energy_above_hull_meV_per_atom": 51}, "notes_on_the_results": {"notes": ["By their coarse meshes of k-points, the list's energies can be several meV off.", "Spins are opposed in all of the Pu–Pu pairs at 4.19 Å and in none at 4.29 Å. The spins form alternating (001) layers, 4.2 to 7.0 Å apart. The pairs that O bridges at over 140° are Pu–O–Pu at 4.19 Å (180°), all opposed; and Pu–O–Pu at 4.29 Å (178°), all parallel.", "This is the lowest state found from 13 collinear starts. The list's distances and energies, per Pu, are from rougher runs with fewer k-points, on the structure to which parallel spins first relaxed. With the two compared states relaxed and with the full k-points, this state lies 14.6 meV per Pu below parallel spins. The order that is lowest in the list ends 5.0 meV per Pu above this one. The list leaves out further states, from 0.0 up.", "Parallel spins gain 47 meV per Pu on leaving the crystal's symmetry, under which the electrons share a degenerate level's orbitals equally. That comes from filling some of those orbitals rather than others, together with the distortion, and mostly from the filling if the atoms hardly move. The comparison of the orders allows for it.", "Spin–orbit coupling, which the search of orders leaves out, splits an f shell's levels by itself, so the real crystal may gain nothing by distorting.", "A distortion to a lower symmetry strains the crystal by up to 0.2% and shifts atoms by up to 0.02 Å, which is averaged out in the structure that is given.", "The list is from before parallel spins gained 47 meV per Pu, so its differences hold much of that gain, and aren't couplings of the spins.", "r²SCAN puts the filled 5f levels of plutonium too high and the empty ones too low, which can close a gap. Such salts are usually insulators, so the real crystal may well have a gap."]}}